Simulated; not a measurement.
{"material": "amorphous SiO₂/largely crystalline HfO₂ with an oxide layer of 50% Lu and 50% P", "family": "dipole layers between amorphous silica and largely crystalline hafnia", "design": {"dopant": "P", "codopant": "Lu", "share": 50}, "added_cations_1e14_per_cm2": {"Lu": 3.63, "P": 3.63}, "method": "Learned potentials made this structure. NEP89 quenched the two films, and PET-MAD relaxed them, and then, with every mass set to 25 u, melted the middle of the stack at 5000 K, held it at 3200 K for 4.5 ps, cooled it to 1400 K in 9 ps and then to 100 K, and relaxed it. r²SCAN at 500 eV (PAW, Γ point, dipole correction) then relaxed it for up to 12 steps, towards 0.12 eV/Å. Atoms tagged 0 stayed where the potentials put them, and those tagged 2 moved as one body. The undoped stacks' and crystalline oxides' values were calculated beforehand in the DFT code, with the same PAW files. A threshold shift is the vacuum step of a blank, which is the same stack with a layer of HfO₂, less this stack's. In trials with P alone, no chain of bonds joined the silica to the hafnia in 3 of 16 cells. The shift of such a cell is that of two separate faces with the oxide between them, and not of a bonded gate stack.", "check_against_measurements": "This method missed its check: for six elements, differences between mean shifts were 0.32 V off, where 0.25 was allowed and predicting no change gives 0.44. That supports a large change's direction, and not its size. The other quantities are unchecked. No measured shift was compared for Lu. No measured shift was compared for P.", "limits": "There is no silicon channel, gate metal or fixed charge, and the layer was put at the interface by hand. The potentials have no explicit long-range electrostatics. PET-MAD's energies favour large dipoles more than r²SCAN's do, so it probably exaggerates differences between layers. The slab's free faces can set its gap. The melt's height is fixed by an assumed volume for each oxide, which the added thickness mostly repeats.", "note": "This is one small glass. Its step scatters from glass to glass by 0.6 to 1.2 V, depending on the layer, so only the mean of many is a prediction. A state's shares are as the DFT code divides it among the atoms, and another division would give other shares.", "zero_of_the_shifts": "The blank only adds HfO₂ to HfO₂, which should shift nothing, yet its vacuum step lies 0.26 ± 0.05 V from that of the stack with no layer, for an unknown cause. So the zero of these shifts is unsure by about that much, and those from the blank were mostly more negative than the measured ones.", "threshold_shift_of_all_cells_V": {"mean": -0.295, "standard_error": 0.094, "cells": 126, "mean_from_the_stack_with_no_layer": -0.034}, "r2SCAN": {"vacuum_step_hafnia_less_silica_eV": -0.627, "slab_gap_eV": 3.557, "highest_filled_state_shares": {"O": 0.95, "Si": 0.0, "Hf": 0.01, "Lu": 0.01, "P": 0.04}, "lowest_empty_state_shares": {"O": 0.4, "Si": 0.0, "Hf": 0.6, "Lu": 0.0, "P": 0.0}, "threshold_shift_V": -0.389, "largest_force_left_eV_per_angstrom": 0.073, "dopants": {"Lu": {"effective_coordination_number": 4.39, "oxygen_bond_angstrom": 2.15, "share_of_its_oxygens_on_Si": 0.56, "share_of_its_oxygens_on_Hf": 0.28}, "P": {"effective_coordination_number": 3.91, "oxygen_bond_angstrom": 1.535, "share_of_its_oxygens_on_Si": 0.19, "share_of_its_oxygens_on_Hf": 0.5}}, "Si_O_Si_bridges": 43, "oxygens_on_one_Si": 10, "O_O_bonds": 0}, "structure_from_the_learned_potentials": {"cell_angstrom": [10.5, 10.5, 30.0], "elements": "O Si O O O Si Si Si Si O O Si O O O O Si O O O O O O Si O Si O O O O O Si O O O O Si O O Si O O Si O Si Si O O O Si Si Si Si O Si Si O Si O O O Si Si O O O O O O O O O O Hf O O O Hf Hf Hf O O O Hf O O O O Hf Hf Hf Hf O Hf Hf O O O O O Hf Hf O O O Hf Hf Hf O O O O O O O Hf O O O O O O O Hf O O Hf Hf Hf O O Hf O O O O Hf O O O O O O Hf O Lu O Lu O O O O O O O P Lu P O P Lu O P O O O O O", "tags": "100111011111110000011000110101110111101010111000010100011101000001110001222211122121211111112122112221212221222211121112211212122111221122112212111111111111111111111111", "positions_angstrom": [[4.14, 0.45, 11.93], [4.524, 10.298, 6.034], [1.972, 4.996, 6.58], [3.028, 0.113, 9.695], [1.614, 4.854, 10.722], [1.582, 2.647, 15.293], [3.104, 3.962, 7.15], [0.803, 5.845, 11.681], [5.375, 9.941, 11.563], [1.258, 9.395, 12.977], [7.996, 7.238, 12.219], [0.99, 0.443, 13.12], [8.589, 2.931, 17.123], [8.391, 2.016, 12.191], [4.598, 0.019, 7.672], [3.506, 0.895, 5.371], [0.924, 6.164, 7.045], [7.426, 4.479, 6.427], [9.435, 8.549, 8.744], [9.785, 5.313, 12.014], [6.678, 0.347, 11.423], [1.912, 10.171, 6.976], [0.801, 6.593, 8.615], [9.848, 1.529, 6.378], [1.51, 6.179, 13.119], [8.43, 5.934, 11.337], [3.828, 8.836, 5.81], [9.752, 0.309, 13.346], [4.62, 3.964, 6.483], [1.146, 3.948, 14.408], [4.123, 4.971, 11.295], [10.165, 7.32, 9.507], [3.237, 8.404, 8.329], [1.555, 1.322, 14.364], [7.318, 4.812, 11.015], [6.008, 6.488, 13.764], [2.964, 1.122, 10.96], [7.57, 10.186, 7.627], [2.92, 2.984, 16.088], [2.565, 8.672, 6.854], [7.845, 8.636, 14.205], [9.697, 3.078, 6.785], [7.851, 1.258, 10.862], [5.698, 8.786, 12.621], [6.788, 7.774, 13.318], [2.15, 1.126, 6.254], [9.974, 0.565, 7.692], [9.91, 5.659, 6.661], [6.497, 2.114, 7.014], [3.136, 4.278, 10.26], [7.138, 0.727, 6.444], [8.459, 1.389, 13.695], [8.919, 4.444, 7.133], [8.658, 4.427, 8.752], [4.135, 9.626, 8.957], [7.346, 3.991, 9.606], [5.188, 9.217, 10.09], [1.554, 5.496, 14.635], [6.092, 4.233, 8.629], [1.542, 1.175, 11.767], [2.488, 2.455, 7.15], [8.942, 10.105, 8.51], [6.124, 3.7, 7.086], [1.508, 7.546, 6.371], [8.492, 1.073, 5.599], [7.365, 2.407, 9.866], [8.816, 0.241, 10.02], [0.436, 7.369, 11.008], [3.309, 4.565, 8.616], [6.03, 0.002, 5.498], [0.724, 1.404, 5.521], [3.201, 2.643, 10.46], [3.679, 2.5, 22.811], [5.429, 3.617, 23.092], [0.182, 5.027, 22.61], [5.422, 4.988, 24.561], [0.164, 6.588, 19.003], [7.064, 10.26, 20.413], [6.957, 5.484, 20.476], [7.182, 1.034, 24.202], [7.18, 10.277, 22.62], [5.328, 2.986, 17.226], [1.928, 10.237, 24.574], [5.585, 2.58, 19.313], [7.177, 7.751, 22.803], [5.453, 9.087, 20.899], [1.97, 6.387, 20.74], [8.799, 6.48, 20.731], [1.896, 7.642, 19.064], [3.856, 10.315, 20.527], [0.158, 5.264, 20.52], [1.652, 2.533, 19.278], [3.668, 5.028, 22.611], [8.842, 2.918, 19.174], [8.933, 3.615, 23.095], [8.926, 4.99, 24.562], [2.084, 9.034, 20.912], [5.331, 3.851, 20.939], [8.935, 10.238, 24.572], [5.43, 10.238, 24.575], [5.427, 8.868, 23.102], [3.604, 5.186, 20.411], [3.676, 10.276, 22.618], [6.499, 7.903, 16.652], [0.182, 2.5, 22.813], [3.673, 6.279, 24.196], [1.93, 3.618, 23.099], [0.421, 10.332, 20.541], [0.181, 10.278, 22.614], [0.176, 7.752, 22.806], [5.433, 2.18, 24.622], [1.922, 7.431, 24.626], [9.017, 3.867, 20.966], [5.206, 6.344, 20.437], [2.153, 1.07, 20.569], [3.681, 1.031, 24.202], [7.091, 4.009, 19.131], [3.547, 3.526, 18.971], [7.7, 9.36, 18.682], [1.932, 2.18, 24.629], [5.427, 7.428, 24.624], [3.053, 5.951, 18.45], [5.395, 1.134, 20.832], [7.174, 6.281, 24.191], [10.285, 1.471, 19.583], [7.172, 5.026, 22.606], [3.907, 4.563, 17.084], [8.928, 8.868, 23.098], [0.182, 1.029, 24.202], [7.417, 1.489, 19.411], [0.189, 3.919, 18.929], [9.017, 7.875, 19.243], [7.184, 2.502, 22.808], [8.923, 7.43, 24.623], [3.218, 9.351, 18.516], [1.832, 3.808, 20.935], [1.925, 8.868, 23.099], [3.675, 7.751, 22.812], [3.999, 0.153, 16.294], [0.372, 6.206, 15.544], [1.926, 4.988, 24.573], [8.931, 2.181, 24.629], [8.94, 9.341, 20.945], [0.175, 6.282, 24.196], [0.406, 2.464, 16.44], [5.261, 1.876, 15.419], [5.455, 5.736, 17.193], [8.042, 9.263, 16.303], [7.796, 5.739, 16.226], [9.188, 0.607, 16.389], [3.063, 5.576, 15.201], [1.497, 7.874, 16.979], [0.267, 9.058, 19.078], [4.484, 0.793, 18.674], [2.157, 1.032, 17.843], [6.828, 6.459, 17.074], [4.514, 5.155, 13.374], [3.423, 0.186, 17.683], [7.125, 0.934, 14.46], [0.215, 7.616, 16.248], [9.851, 8.563, 13.144], [9.176, 2.49, 14.698], [9.413, 2.084, 16.198], [9.432, 7.754, 17.106], [7.385, 6.595, 18.6], [4.942, 3.375, 14.155], [10.381, 8.608, 15.142], [8.816, 6.551, 9.904]]}, "structure_after_r2SCAN": {"cell_angstrom": [10.5, 10.5, 30.0], "elements": "O Si O O O Si Si Si Si O O Si O O O O Si O O O O O O Si O Si O O O O O Si O O O O Si O O Si O O Si O Si Si O O O Si Si Si Si O Si Si O Si O O O Si Si O O O O O O O O O O Hf O O O Hf Hf Hf O O O Hf O O O O Hf Hf Hf Hf O Hf Hf O O O O O Hf Hf O O O Hf Hf Hf O O O O O O O Hf O O O O O O O Hf O O Hf Hf Hf O O Hf O O O O Hf O O O O O O Hf O Lu O Lu O O O O O O O P Lu P O P Lu O P O O O O O", "tags": "100111011111110000011000110101110111101010111000010100011101000001110001222211122121211111112122112221212221222211121112211212122111221122112212111111111111111111111111", "positions_angstrom": [[4.162, 0.411, 11.914], [4.524, 10.298, 6.034], [1.972, 4.996, 6.58], [3.039, 0.116, 9.662], [1.633, 4.733, 10.656], [1.976, 2.368, 15.081], [3.104, 3.962, 7.15], [0.832, 5.713, 11.625], [5.425, 9.934, 11.544], [1.43, 9.295, 12.595], [8.084, 7.238, 12.12], [1.164, 0.308, 12.928], [9.001, 2.581, 16.982], [8.552, 1.942, 12.149], [4.598, 0.019, 7.672], [3.506, 0.895, 5.371], [0.924, 6.164, 7.045], [7.426, 4.479, 6.427], [9.435, 8.549, 8.744], [9.8, 5.211, 11.928], [6.66, 0.425, 11.382], [1.912, 10.171, 6.976], [0.801, 6.593, 8.615], [9.848, 1.529, 6.378], [1.563, 5.995, 13.047], [8.462, 5.896, 11.289], [3.828, 8.836, 5.81], [9.966, 0.165, 13.204], [4.62, 3.964, 6.483], [1.525, 3.647, 14.171], [4.165, 4.977, 11.249], [10.16, 7.308, 9.494], [3.237, 8.404, 8.329], [1.863, 1.012, 14.215], [7.308, 4.805, 11.005], [6.187, 6.504, 13.731], [3.037, 1.128, 10.915], [7.57, 10.186, 7.627], [3.356, 2.671, 15.811], [2.565, 8.672, 6.854], [8.097, 8.581, 14.127], [9.697, 3.078, 6.785], [7.895, 1.255, 10.847], [5.863, 8.827, 12.618], [6.961, 7.788, 13.279], [2.15, 1.126, 6.254], [9.974, 0.565, 7.692], [9.91, 5.659, 6.661], [6.497, 2.114, 7.014], [3.186, 4.251, 10.238], [7.138, 0.727, 6.444], [8.733, 1.254, 13.609], [8.919, 4.444, 7.133], [8.658, 4.427, 8.752], [4.135, 9.626, 8.957], [7.348, 3.981, 9.597], [5.202, 9.209, 10.08], [1.821, 5.21, 14.482], [6.092, 4.233, 8.629], [1.596, 1.231, 11.66], [2.488, 2.455, 7.15], [8.942, 10.105, 8.51], [6.124, 3.7, 7.086], [1.508, 7.546, 6.371], [8.492, 1.073, 5.599], [7.421, 2.405, 9.851], [8.827, 0.21, 10.016], [0.451, 7.262, 10.99], [3.309, 4.565, 8.616], [6.03, 0.002, 5.498], [0.724, 1.404, 5.521], [3.352, 2.627, 10.414], [4.108, 2.118, 22.59], [5.858, 3.235, 22.872], [0.611, 4.645, 22.39], [5.851, 4.606, 24.341], [0.568, 6.245, 18.759], [7.464, 9.915, 20.236], [7.385, 5.116, 20.26], [7.611, 0.652, 23.981], [7.609, 9.895, 22.399], [5.714, 2.67, 17.037], [2.357, 9.855, 24.353], [6.005, 2.231, 19.098], [7.605, 7.369, 22.582], [5.872, 8.724, 20.681], [2.378, 6.027, 20.508], [9.234, 6.122, 20.512], [2.305, 7.298, 18.829], [4.272, 9.949, 20.303], [0.577, 4.925, 20.302], [2.08, 2.188, 19.074], [4.096, 4.646, 22.39], [9.27, 2.552, 19.008], [9.362, 3.233, 22.874], [9.355, 4.608, 24.342], [2.508, 8.665, 20.685], [5.748, 3.488, 20.72], [9.363, 9.856, 24.351], [5.858, 9.856, 24.354], [5.856, 8.486, 22.882], [4.024, 4.832, 20.205], [4.105, 9.894, 22.398], [6.907, 7.562, 16.463], [0.61, 2.118, 22.592], [4.102, 5.897, 23.975], [2.359, 3.236, 22.878], [0.848, 9.971, 20.329], [0.61, 9.896, 22.394], [0.604, 7.37, 22.585], [5.862, 1.798, 24.401], [2.351, 7.049, 24.405], [9.434, 3.513, 20.769], [5.635, 5.976, 20.21], [2.584, 0.701, 20.331], [4.11, 0.649, 23.981], [7.517, 3.647, 18.923], [3.958, 3.203, 18.752], [8.085, 9.039, 18.491], [2.361, 1.798, 24.408], [5.856, 7.046, 24.403], [3.468, 5.624, 18.224], [5.799, 0.774, 20.626], [7.603, 5.899, 23.97], [10.716, 1.116, 19.386], [7.601, 4.644, 22.386], [4.315, 4.268, 16.872], [9.356, 8.486, 22.878], [0.61, 0.647, 23.982], [7.835, 1.136, 19.231], [0.609, 3.574, 18.739], [9.435, 7.526, 19.028], [7.612, 2.12, 22.588], [9.352, 7.048, 24.402], [3.622, 9.018, 18.283], [2.265, 3.441, 20.726], [2.354, 8.486, 22.878], [4.104, 7.369, 22.591], [4.443, -0.202, 16.072], [0.712, 5.787, 15.55], [2.355, 4.606, 24.352], [9.36, 1.799, 24.408], [9.358, 8.969, 20.724], [0.604, 5.9, 23.975], [0.838, 2.241, 16.272], [5.558, 1.664, 15.201], [5.875, 5.4, 16.974], [8.293, 9.103, 16.269], [8.209, 5.403, 15.985], [9.701, 0.318, 16.145], [3.356, 5.322, 14.986], [1.874, 7.588, 16.774], [0.676, 8.713, 18.869], [4.948, 0.419, 18.446], [2.624, 0.729, 17.608], [7.258, 6.117, 16.849], [4.827, 5.034, 13.27], [3.865, -0.154, 17.457], [7.439, 0.778, 14.412], [0.597, 7.289, 16.044], [10.065, 8.41, 12.971], [9.561, 2.301, 14.569], [9.857, 1.811, 16.029], [9.807, 7.576, 16.857], [7.822, 6.237, 18.376], [5.38, 3.256, 13.992], [10.905, 8.13, 14.802], [8.82, 6.523, 9.852]]}, "run_times": ["melt and quench of 2 cells with the learned potential PET-MAD, 64 runs (168 atoms): 2,691 to 5,800 s each on 4 vCPUs (AMD EPYC, Intel Xeon).", "r²SCAN relaxation, 128 runs (168 atoms): 142 to 1,393 s each on 16 vCPUs (AMD EPYC, Intel Xeon).", "HSE06 single point, 4 runs (168 atoms): 432 to 876 s each on 16 vCPUs (AMD EPYC, Intel Xeon)."]}